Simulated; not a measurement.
{"formula": "AuBi2", "space_group": "P-3m1", "property": "plasma frequency and Fermi velocity", "method": {"name": "r²SCAN+rVV10", "program": "The DFT code and BoltzTraP2 26.3.1", "known_error": "In our tests on 28 metals, its plasma frequencies missed the measured ones by 13% in the median and were mostly too high, most of all in the magnets Fe and FeSn, at 1.7 and 2.6 times the measured."}, "notes": ["BoltzTraP2 interpolated the bands from 724 irreducible k-points. The sums over the Fermi surface are at 300 K, without spin–orbit coupling. The plasma frequency is Drude's, unscreened. All electrons are taken to have one mean free path λ, which isn't calculated. Correlations that make electrons heavier are left out."], "values": {"plasma_frequency_eV": 7.45, "rms_fermi_velocity_1e5_m_per_s": 11.4, "resistivity_times_mean_free_path_1e-16_ohm_m2": 10.6, "lowest_plasma_frequency_eV": 6.63, "highest_plasma_frequency_eV": 7.84, "resistivity_times_mean_free_path_along_best_axis_1e-16_ohm_m2": 9.81, "resistivity_times_mean_free_path_along_worst_axis_1e-16_ohm_m2": 12.8}, "structure": {"cell": {"a": 4.264, "c": 5.301}, "sites": [["Au", "1a", 0, 0, 0], ["Bi", "2d", "1/3", "2/3", 0.2732]], "relaxed_in": "r²SCAN+rVV10", "starting_structure": "a calculated one from the Alexandria database"}, "ground_state": {"method": "r²SCAN+rVV10", "program": "dft", "energy_above_hull_meV_per_atom": 11, "magnetic_order": "none"}, "notes_on_the_results": {"notes": ["The plasma frequency is 7.84 eV in the ab plane and 6.63 along c, with a root mean square of 7.45. On their own k-mesh, these sums have 0.45 states per eV and atom at the Fermi level.", "The resistivity times λ is 9.81 × 10⁻¹⁶ Ω m² in the ab plane and 12.8 along c, with a harmonic mean of 10.6.", "The remaining notes are on the crystal's structure and ground state.", "Another structure of this formula, one built by analogy with a form of AuSb₂, in space group Pa-3, lies 11 meV per atom below the crystal."]}, "run_times": {"this_property": ["r²SCAN+rVV10 single point with band energies, 4 runs (3 atoms, 486 k-points): from 8 s to 30 s (both of those: bands at 320 k-points) on 4 vCPUs, summing to 77 s.", "r²SCAN+rVV10 single point with band energies (3 atoms, 486 k-points, bands at 724 k-points): 5 s on 16 vCPUs (AMD EPYC).", "BoltzTraP2, band interpolation and Boltzmann transport, 3 runs (3 atoms, 5 bands): from 10 s (101 irreducible k-points) to 12 s (306 irreducible k-points) on 4 vCPUs (AMD EPYC), summing to 33 s.", "Together these used 8.7 vCPU-minutes."]}}